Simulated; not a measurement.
{"formula": "TbBi2O4Cl", "space_group": "P4/mmm", "property": "lattice thermal conductivity", "of": {"temperature_K": 600}, "method": {"name": "the phonons' Boltzmann equation with three-phonon, four-phonon and isotope scattering, and wave-like tunnelling between branches, on forces from r²SCAN", "program": "Our DFT code, phono3py 4.13 and FourPhonon 1.3, with our own scripts for the force constants", "known_error": "In our test of r²SCAN near 300 K on 7 crystals with such strongly damped phonons, it was typically a factor of 1.4 from the measured value, and mostly too low."}, "notes": ["The conductivity is a mean over directions, for the perfect lattice as it is at 0 K, whether or not that survives to this temperature.", "The force constants were fitted to the forces in 90 randomly displaced supercells, with Born charges found by perturbation theory in our DFT code with r²SCAN.", "The strongest bonds set the cubic forces' share, which says little of a loosely held atom.", "The carriers' medians are weighted by the heat that each mode carries, and that of the free path needn't be the product of the other two. These medians follow whichever modes still carry the heat, so more scattering can raise them.", "The carriers' speed along a direction is only its part that way, and the figures that name no direction are of the mean.", "Branches are counted from the lowest at each wavevector.", "The phonons' mesh has 1,183 wavevectors, and a listed mode's share of the heat is that of all its equivalent wavevectors together. The modes nearest Γ also stand for the longer waves that the mesh misses, so their shares, and those of the lowest frequencies, depend on the mesh.", "Tunnelling between branches is in the conductivity, and is left out of the shares of the heat and of the medians.", "The 4f levels of Tb, which scatter phonons and hold heat in a real crystal, are left out.", "Wavevectors q are in the reciprocal axes of the conventional cell.", "The vibrations are calculated without spin–orbit coupling, which can shift them with such heavy atoms.", "Our tests of these vibrations against measurement had no crystal with a partly filled 4f shell in the core.", "The remaining notes are on the crystal's structure and ground state.", "Tb is calculated as trivalent, with its 4f electrons held in the core, so their moment and levels are left out. Its PAW file is pslibrary's, regenerated with an added f projector that was set by agreement with VASP.", "Tb's filled 4f level can really lie above the anions' bands, and narrow the gap greatly.", "The gap in r²SCAN is typically 20 to 30% too narrow, by our tests.", "With spin–orbit coupling a gap in r²SCAN is usually too narrow, so it needn't be nearer the real one than the gap without.", "The ground state's values with spin–orbit coupling are our DFT code's without it, plus the changes that VASP finds in r²SCAN, since our DFT code can't add it with our PAW files that hold 4f electrons in the core."], "caution": "Some of these results are doubtful; see the notes after them.", "values": {"conductivity_W_per_m_K": 3.3, "conductivity_by_axis_W_per_m_K": {"a": 4.6, "b": 4.6, "c": 0.69}, "isotopically_pure_conductivity_W_per_m_K": 3.3, "conductivity_in_100_nm_grains_W_per_m_K": 2.8, "conductivity_by_axis_within_one_100_nm_grain_W_per_m_K": {"a": 3.9, "b": 3.9, "c": 0.6}, "frequency_below_which_heat_is_carried_in_100_nm_grains_cm-1": {"50%": 69, "90%": 342}, "percent_of_heat_by_the_lowest_three_branches_in_100_nm_grains": 62, "lattice_thermal_diffusivity_mm2_per_s": 1.4, "isochoric_heat_capacity_MJ_per_m3_K": 2.36, "heat_carriers": {"median_free_path_nm": 12, "median_speed_km_per_s": 2.2, "median_lifetime_ps": 5.9, "percent_of_heat_capacity_that_carries_half_the_heat": 2.7}, "heat_carriers_along_the_best_direction": {"median_speed_km_per_s": 2.0, "median_lifetime_ps": 5.7, "percent_of_heat_capacity_that_carries_half_the_heat": 1.7}, "heat_carriers_along_the_worst_direction": {"median_speed_km_per_s": 1.2, "median_lifetime_ps": 12, "percent_of_heat_capacity_that_carries_half_the_heat": 0.26}, "frequency_below_which_heat_is_carried_cm-1": {"50%": 59, "90%": 325}, "percent_of_heat_by_frequency_cm-1": {"0 to 50": 40, "50 to 100": 37, "100 to 150": 6, "150 to 200": 1, "200 to 250": 1, "250 to 300": 2, "300 to 350": 6, "350 to 400": 4, "over 400": 4}, "percent_of_heat_by_branch": {"1": 20, "2": 26, "3": 21, "4": 6, "5": 4, "6": 1, "7 to 24": 22}, "modes_that_carry_the_most_heat": [{"branch": 2, "at": "q = (1/13, 0, 0)", "equivalent_wavevectors": 4, "frequency_cm-1": 21, "speed_km_per_s": 3.0, "lifetime_ps": 49, "percent_of_heat": 3.3}, {"branch": 3, "at": "q = (1/13, 0, 0)", "equivalent_wavevectors": 4, "frequency_cm-1": 30, "speed_km_per_s": 4.5, "lifetime_ps": 17, "percent_of_heat": 2.4}, {"branch": 3, "at": "q = (1/13, 1/13, 1/7)", "equivalent_wavevectors": 8, "frequency_cm-1": 47, "speed_km_per_s": 4.4, "lifetime_ps": 11, "percent_of_heat": 2.2}, {"branch": 3, "at": "q = (1/13, 0, 1/7)", "equivalent_wavevectors": 8, "frequency_cm-1": 32, "speed_km_per_s": 4.0, "lifetime_ps": 12, "percent_of_heat": 2.2}, {"branch": 2, "at": "q = (1/13, 0, 1/7)", "equivalent_wavevectors": 8, "frequency_cm-1": 23, "speed_km_per_s": 2.8, "lifetime_ps": 20, "percent_of_heat": 1.9}, {"branch": 2, "at": "q = (2/13, 1/13, 1/7)", "equivalent_wavevectors": 16, "frequency_cm-1": 37, "speed_km_per_s": 2.6, "lifetime_ps": 16, "percent_of_heat": 1.8}, {"branch": 3, "at": "q = (1/13, 1/13, 0)", "equivalent_wavevectors": 4, "frequency_cm-1": 47, "speed_km_per_s": 4.7, "lifetime_ps": 14, "percent_of_heat": 1.7}, {"branch": 3, "at": "q = (1/13, 1/13, 2/7)", "equivalent_wavevectors": 8, "frequency_cm-1": 48, "speed_km_per_s": 3.8, "lifetime_ps": 9.3, "percent_of_heat": 1.1}], "heat_capacity_weighted_anharmonic_linewidth_percent_of_frequency": 6.4, "cubic_forces_at_classical_thermal_displacements_percent_of_harmonic": 21, "four_phonon_percent_of_heat_carrying_phonons_scattering": 14, "tunnelling_percent_of_conductivity": 10}, "structure": {"cell": {"a": 3.868, "c": 8.989}, "sites": [["Tb", "1a", 0, 0, 0], ["Bi", "2h", 0.5, 0.5, 0.2776], ["O", "4i", 0, 0.5, 0.1547], ["Cl", "1b", 0, 0, 0.5]], "relaxed_in": "r²SCAN", "starting_structure": "a measured one from the Crystallography Open Database"}, "ground_state": {"method": "r²SCAN", "program": "our DFT code", "energy_above_hull_meV_per_atom": 0, "magnetic_order_without_4f_moments": "none"}, "notes_on_the_results": {"notes": ["The conductivity would be 21% higher without four-phonon scattering, and 1% higher in the relaxation-time approximation.", "Our own correction for the longest sound waves, which phono3py's mesh samples poorly, gives 7% of the conductivity.", "The grains' walls are taken to scatter every phonon. The conductivity in grains includes 0.33 W/(m K) of tunnelling, which was calculated again with the walls' scattering added to the modes' widths. The values by axis within one grain include tunnelling.", "Tunnelling isn't calculated again for the mean values without four-phonon scattering and with one isotope of each element, but is held at 0.33 W/(m K).", "By the fitted force constants, the lowest optical mode at Γ is 58 cm⁻¹, moving the atoms mostly perpendicular to c, with 96% of its kinetic energy on Bi; and the lowest mode of the waves that double the cell, at Z, is 20 cm⁻¹, moving the atoms mostly perpendicular to c, with 69% of its kinetic energy on Bi and 23% on Tb. Under 40 cm⁻¹ the fit can be off by tens of cm⁻¹, and can hide a weak instability. A mode can be low because its atoms are heavy, so these shares needn't show which atom is held most loosely.", "At 600 K its phonons are strongly damped. Heat then also shifts their frequencies, which is left out, and can change the value by a third or more.", "A separate calculation of its harmonic spectrum, by frozen waves, found no imaginary mode at its own wavevectors.", "The remaining notes are on the crystal's structure and ground state.", "The ground state's band edges weren't searched for again with spin–orbit coupling, so its gap with that may be too wide."]}, "run_times": {"this_property": ["Drawing of randomly displaced supercells: 1 s on 4 vCPUs (AMD EPYC).", "Our DFT code, r²SCAN single point, 80 runs: from 13 s (24 atoms, 12 k-points) to 32 s (40 atoms, 10 k-points) on 4 vCPUs (AMD EPYC), summing to 31 min.", "Our DFT code, r²SCAN single point, 14 runs: from 7 s (40 atoms, 12 k-points) to 22 s (40 atoms, 3×3×3 k-mesh) on 16 vCPUs (AMD EPYC), summing to 3.2 min.", "Our DFT code, r²SCAN DFPT permittivity and Born charges with their ground state (8 atoms, 100 k-points, 400-point k-mesh for the field's response in a reduced basis, 1,176-point k-mesh for the sum of the electric susceptibility): 1.9 min on 4 vCPUs (AMD EPYC).", "phono3py and FourPhonon, phonon Boltzmann transport with three-phonon scattering and randomly sampled four-phonon processes, after a fit of force constants to given forces (8 atoms, 1,183 three-phonon q-points): 2.7 min on 16 vCPUs (AMD EPYC).", "Together these used 3.8 vCPU-hours."]}}